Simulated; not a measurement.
{"formula": "BaAs2O6", "space_group": "P6_3/mcm", "property": "lattice thermal conductivity", "of": {"temperature_K": 300}, "method": {"name": "the phonons' Boltzmann equation with three-phonon, four-phonon and isotope scattering, and wave-like tunnelling between branches, on forces from r²SCAN", "program": "The DFT code, phono3py 4.13 and FourPhonon 1.3, with our own scripts for the force constants", "known_error": "In our test of r²SCAN near 300 K on 44 crystals that are bonded in three dimensions, it lay typically 13% above single crystals' measured values and 50% above polycrystals', and one in ten was off by a factor of 2."}, "notes": ["The conductivity is a mean over directions, for the perfect lattice as it is at 0 K, whether or not that survives to this temperature.", "The force constants were fitted to the forces in 52 randomly displaced supercells, with Born charges found by perturbation theory with r²SCAN.", "The strongest bonds set the cubic forces' share, which says little of a loosely held atom.", "The carriers' medians are weighted by the heat that each mode carries, and that of the free path needn't be the product of the other two. These medians follow whichever modes still carry the heat, so more scattering can raise them.", "The carriers' speed along a direction is only its part that way, and the figures that name no direction are of the mean.", "Branches are counted from the lowest at each wavevector.", "The phonons' mesh has 405 wavevectors, and a listed mode's share of the heat is that of all its equivalent wavevectors together. The modes nearest Γ also stand for the longer waves that the mesh misses, so their shares, and those of the lowest frequencies, depend on the mesh.", "Tunnelling between branches is in the conductivity, and is left out of the shares of the heat and of the medians.", "The crystal is taken as perfectly ordered, and any mixing of its elements on one kind of site, as in a solid solution, would usually lower the conductivity, and greatly if their masses differ widely.", "Wavevectors q are in the reciprocal axes of the conventional cell.", "The remaining notes are on the crystal's structure and ground state.", "The gap in r²SCAN is typically 20 to 30% too narrow, by our tests."], "caution": "Some of these results are doubtful; see the notes after them.", "structure": {"cell": {"a": 4.899, "c": 11.703}, "sites": [["Ba", "2a", 0, 0, 0.25], ["As", "4d", "1/3", "2/3", 0], ["O", "12k", 0.3872, 0, 0.0891]], "relaxed_in": "r²SCAN", "starting_structure": "a calculated one from the Open Quantum Materials Database"}, "values": {"conductivity_W_per_m_K": 13, "conductivity_by_axis_W_per_m_K": {"a": 16, "b": 16, "c": 6.5}, "isotopically_pure_conductivity_W_per_m_K": 13, "conductivity_in_100_nm_grains_W_per_m_K": 8.5, "conductivity_by_axis_within_one_100_nm_grain_W_per_m_K": {"a": 11, "b": 11, "c": 3.9}, "frequency_below_which_heat_is_carried_in_100_nm_grains_cm-1": {"50%": 115, "90%": 354}, "percent_of_heat_by_the_lowest_three_branches_in_100_nm_grains": 28, "lattice_thermal_diffusivity_mm2_per_s": 5.9, "isochoric_heat_capacity_MJ_per_m3_K": 2.18, "heat_carriers": {"median_free_path_nm": 31, "median_speed_km_per_s": 3.1, "median_lifetime_ps": 13, "percent_of_heat_capacity_that_carries_half_the_heat": 3.3}, "heat_carriers_along_the_best_direction": {"median_speed_km_per_s": 2.5, "median_lifetime_ps": 12, "percent_of_heat_capacity_that_carries_half_the_heat": 2.2}, "heat_carriers_along_the_worst_direction": {"median_speed_km_per_s": 2.1, "median_lifetime_ps": 20, "percent_of_heat_capacity_that_carries_half_the_heat": 0.56}, "frequency_below_which_heat_is_carried_cm-1": {"50%": 88, "90%": 314}, "percent_of_heat_by_frequency_cm-1": {"0 to 50": 19, "50 to 100": 39, "100 to 150": 14, "150 to 200": 8, "200 to 250": 7, "250 to 300": 2, "300 to 350": 5, "350 to 400": 3, "over 400": 4}, "percent_of_heat_by_branch": {"1": 9, "2": 18, "3": 17, "4": 5, "5": 6, "6": 6, "7 to 54": 40}, "modes_that_carry_the_most_heat": [{"branch": 3, "at": "q = (1/9, 0, 0)", "equivalent_wavevectors": 6, "frequency_cm-1": 58, "speed_km_per_s": 5.9, "lifetime_ps": 46, "percent_of_heat": 6.6}, {"branch": 2, "at": "q = (1/9, 0, 0)", "equivalent_wavevectors": 6, "frequency_cm-1": 31, "speed_km_per_s": 3.3, "lifetime_ps": 130, "percent_of_heat": 5.9}, {"branch": 3, "at": "q = (1/9, 0, 1/5)", "equivalent_wavevectors": 12, "frequency_cm-1": 62, "speed_km_per_s": 5.5, "lifetime_ps": 24, "percent_of_heat": 4.8}, {"branch": 2, "at": "q = (1/9, 0, 1/5)", "equivalent_wavevectors": 12, "frequency_cm-1": 35, "speed_km_per_s": 3.2, "lifetime_ps": 42, "percent_of_heat": 2.9}, {"branch": 2, "at": "q = (1/9, 0, 2/5)", "equivalent_wavevectors": 12, "frequency_cm-1": 50, "speed_km_per_s": 3.0, "lifetime_ps": 52, "percent_of_heat": 2.3}, {"branch": 1, "at": "q = (1/9, 0, 1/5)", "equivalent_wavevectors": 12, "frequency_cm-1": 34, "speed_km_per_s": 3.3, "lifetime_ps": 29, "percent_of_heat": 2.0}, {"branch": 3, "at": "q = (0, 0, 1/5)", "equivalent_wavevectors": 2, "frequency_cm-1": 31, "speed_km_per_s": 5.4, "lifetime_ps": 79, "percent_of_heat": 2.0}, {"branch": 5, "at": "q = (1/9, 0, 2/5)", "equivalent_wavevectors": 12, "frequency_cm-1": 74, "speed_km_per_s": 4.4, "lifetime_ps": 14, "percent_of_heat": 1.4}], "heat_capacity_weighted_anharmonic_linewidth_percent_of_frequency": 0.95, "cubic_forces_at_classical_thermal_displacements_percent_of_harmonic": 11, "four_phonon_percent_of_heat_carrying_phonons_scattering": 3, "tunnelling_percent_of_conductivity": 2}, "ground_state": {"method": "r²SCAN", "program": "dft", "energy_above_hull_meV_per_atom": 0, "magnetic_order": "none"}, "notes_on_the_results": {"notes": ["The conductivity would be 4% higher without four-phonon scattering, and 2% lower in the relaxation-time approximation.", "Our own correction for the longest sound waves, which phono3py's mesh samples poorly, gives 11% of the conductivity.", "The grains' walls are taken to scatter every phonon. The conductivity in grains includes 0.30 W/(m K) of tunnelling, which was calculated again with the walls' scattering added to the modes' widths. The values by axis within one grain include tunnelling.", "By the fitted force constants, the lowest optical mode at Γ is 61 cm⁻¹, moving the atoms mostly perpendicular to c, with 60% of its kinetic energy on As and 40% on O; and the lowest mode of the waves that double the cell, at A, is 37 cm⁻¹, moving the atoms mostly perpendicular to c, with 42% of its kinetic energy on As, 31% on Ba and 27% on O. Under 40 cm⁻¹ the fit can be off by tens of cm⁻¹, and can hide a weak instability. A mode can be low because its atoms are heavy, so these shares needn't show which atom is held most loosely.", "A separate calculation of its harmonic spectrum, by frozen waves, found no imaginary mode at its own wavevectors."]}, "run_times": {"this_property": ["Drawing of randomly displaced supercells: 1 s on 4 vCPUs (AMD EPYC).", "r²SCAN single point, 32 runs: from 14 s (54 atoms, 3 k-points) to 31 s (90 atoms, 2 k-points) on 4 vCPUs (Intel Xeon), summing to 12 min.", "r²SCAN single point, 24 runs: from 4 s (72 atoms, 4 k-points) to 21 s (90 atoms, 2×2×2 k-mesh) on 16 vCPUs, summing to 4.1 min.", "r²SCAN DFPT permittivity and Born charges with their ground state (18 atoms, 50 k-points, further k-points of its own for the field's response): 9 s on 16 vCPUs (AMD EPYC).", "phono3py and FourPhonon, phonon Boltzmann transport with three-phonon scattering and randomly sampled four-phonon processes, after a fit of force constants to given forces (18 atoms, 405 three-phonon q-points): 3.2 min on 16 vCPUs (AMD EPYC).", "Together these used 2.8 vCPU-hours."]}}